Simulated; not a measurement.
{"formula": "TlBr5", "space_group": "Cm", "property": "refractive index and optical absorption", "method": {"name": "r²SCAN+rVV10 by independent particles, moved to HSE06's gap, without excitons, local fields, phonons or spin–orbit coupling", "program": "dft", "known_error": "In our tests on 54 crystals with direct gaps over 1.2 eV, it missed the refractive index measured below the gap by 3% on average, while Abbe numbers were about a quarter too high, and absorption near the edge was often only half the measured."}, "notes": ["Local fields would lower the index and the absorption most for light polarised perpendicular to its layers. In our tests on four layered semiconductors, that index less the one within the layers was 0.2 to 0.6 too high, so a large birefringence may be half the real one, and a small one many times too small or of the wrong sign. If p, d or f levels of Tl form a band edge, spin–orbit coupling mixes them, which can brighten a weak or forbidden transition, though not one that parity forbids, and can shrink the spread between polarisations.", "The onsets share the error of HSE06's gap. In our tests on 150 semiconductors to which it gave 1 to 4 eV, HSE06 missed the measured gap by 0.3 eV on average, and was up to about 1 eV too narrow in ionic ones.", "Coordinates of k are in the reciprocal axes of the conventional cell.", "The remaining notes are on the crystal's structure and ground state.", "The gap of a halide in r²SCAN+rVV10 is typically 25 to 35% too narrow, by our tests."], "caution": "The crystal's structure or ground state is in some doubt; see the notes after the results.", "values": {"refractive_index_at_long_wavelengths": 2.24, "electronic_permittivity": 5.03, "refractive_index_at_589_nm": 2.43, "refractive_index_at_589_nm_by_polarisation": {"along b": 1.84, "at 41° from c": 2.51, "at 15° from a": 2.83}, "birefringence_at_long_wavelengths": 0.766, "birefringence_at_589_nm": 0.986, "abbe_number": null, "onset_of_direct_absorption_at_1_per_μm_eV": 2.92, "onset_above_band_gap_eV": 0.32, "onset_of_direct_absorption_at_10_per_μm_eV": 3.37, "direct_absorption_at_589_nm_per_μm": 0, "efficiency_of_an_ideal_solar_cell_0.5_μm_thick_by_direct_absorption_percent": 5.5}, "structure": {"cell": {"a": 8.118, "b": 6.378, "c": 8.971, "beta": 116.19}, "sites": [["Tl", "2a", 0, 0, 0], ["Br", "2a", -0.1457, 0, 0.3012], ["Br", "2a", 0.1779, 0, 0.4099], ["Br", "2a", 0.6111, 0, 0.6097], ["Br", "2a", 0.4422, 0, 0.1001], ["Br", "2a", 0.5248, 0, 0.8398]], "relaxed_in": "r²SCAN+rVV10", "starting_structure": "a calculated one from the Alexandria database"}, "ground_state": {"method": "r²SCAN+rVV10", "program": "dft", "energy_above_hull_meV_per_atom": 84, "magnetic_order": "none"}, "notes_on_the_results": {"notes": ["Every transition is moved up by 0.91 eV, which makes the least direct gap 2.70 eV, as in HSE06. The band gap in HSE06 is 2.60 eV, and without phonons nothing is absorbed between the two.", "The transition across r²SCAN+rVV10's least direct gap, at the zone-boundary point k = (1, 0, −0.5), is forbidden or nearly so: its Kane energy 2|p|²/m is under 0.01 eV. The first transition at that point whose mean Kane energy is 1 eV or more lies 1.16 eV higher.", "Some polarisation reaches 1 per μm at 2.85 eV, and at 3.15 eV all of them do, a spread of 0.30 eV. The first polarisation lies at 23° from c and the last at 43° from a, 83° apart.", "Up to 10 eV, the mean ε₂, smoothed by 0.1 eV, has peaks of 11 at 4.2 eV, 3.9 at 6.9 eV and 4.4 at 8.0 eV.", "The mean index rises by 0.1843 from 656 to 486 nm, for an Abbe number of 7.8, which doesn't count, since the crystal absorbs at or near those wavelengths.", "Sunlight (AM1.5G) offers 5.1 mA/cm² above the band gap of 2.60 eV, of which a film 500 nm thick on a mirror, with no reflection at its front, absorbs 2.6 by direct transitions. With only the radiative loss of a perfect absorber with that gap, a film's efficiency would be 5.5%.", "Spin–orbit coupling, which is left out, narrows the band gap by 0.05 eV, but hardly changes the least direct one.", "The remaining notes are on the crystal's structure and ground state.", "The crystal's relaxation moved far from the starting structure."]}, "run_times": {"this_property": ["HSE06 single point with band energies (6 atoms, 48 k-points, bands at 4 k-points): 18 s on 16 vCPUs (Intel Xeon).", "r²SCAN+rVV10 single point with independent-particle optics (6 atoms, 96 k-points, 48-point k-mesh for the optics, 61 bands, k·p interpolation between the k-points): 17 s on 4 vCPUs (AMD EPYC).", "r²SCAN+rVV10 single point with independent-particle optics (6 atoms, 96 k-points, 1 k-point for the optics, 13 empty bands): 50 s on 4 vCPUs (Intel Xeon).", "Together these used 9.3 vCPU-minutes."]}}